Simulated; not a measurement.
{"property": "core-level binding energies and their shifts (XPS)", "surface": "Si(111), with one H on each top Si atom", "species": "AcOH (acetic acid), after a reaction on the surface. It has become C2H5O2 (with H from the slab, bonded to the surface's Si). Within the slab 1 Si–H bond opened.", "structure_from": "r²SCAN+rVV10 in our DFT code relaxed it, after a search with a learned potential. That search was for the whole adsorbate and met this product on the way, so other products may lie lower, and the barrier to it wasn't calculated. In that functional it lies at -1.03 eV from the clean slab and the free adsorbate.", "series": ["Core levels of the products of the adsorption of the carboxylic acids, RCOOH, on Si(111), with one H on each top Si atom, changing the group R", "Core levels of the products of the adsorption of AcOH on the H-ended close-packed faces of group IV, changing the crystal", "Core levels of the products of the adsorption of AcOH on H-ended Si, changing the face", "Core levels of the products of the adsorption of AcOH on Si(111), changing how the surface is ended"], "slab": "The slab was cut from the bulk crystal, with 3 bilayers and an H-capped back. The lowest bilayer and its H are held. Here its cell has 54 Si, 22 H, 2 C and 2 O in all, on 1.15 nm², which makes 0.87 of the added species per nm².", "definition": "A binding energy is the energy that takes one electron out of that atom's core shell, with the other electrons relaxed and the nuclei held, as in the main line of an X-ray photoelectron spectrum (XPS). It counts from the clean face's vacuum level, with the substrate's own lines held where they are on the clean face, as spectra are aligned in practice. A measured spectrum counts from the sample's Fermi level, and so lies several eV lower, so it's the distances between the lines here, the substrate's included, that compare with one. A shift is this line less the other, so that a positive one is a higher binding energy. Its initial-state part is the change in the depth of the shell's Kohn–Sham level without a hole, and its final-state part is the rest, which is negative where the hole is better screened. Satellites, multiplets and vibrations are left out.", "method": "Plane-wave PAW DFT in VASP 6.6.1, in r²SCAN, HSE06 and PBEsol, all on that one structure, with a cutoff of 450 eV, real-space projectors, Gaussian smearing of 0.05 eV, a shifted 2×2 mesh, and the Coulomb kernel cut off across the vacuum. The PAW files are Si_GW, H, C and O. Each energy is the difference of two self-consistent total energies, with and without the hole (ΔSCF). The hole is spherical and has no spin, and the rest of the core is frozen. The runs have no spin. The electron leaves the slab. Our own classical correction turns the thin slab, with a hole in every cell, into a thick solid with one hole. It treats the hole as a charge in a layered dielectric (after Komsa and Pasquarello, Phys. Rev. Lett. 110, 095505, 2013), whose permittivity is the slab's own answer to a field in r²SCAN. With a hole the bands' fillings are held, with few or no empty bands, so VASP's warnings of too few bands and of their order are expected. The energy is minimised until a step gains under 3 meV, or for at most 16 steps (twice, if those still gain over 30), in PBEsol from the ground state's orbitals, and then in each other functional from the last one's. That aims at the state which grows out of the ground state, though where the hole pulls an empty level down, electrons can drift into it. HSE06 took one point of that mesh, plus r²SCAN's change from there to the whole mesh. Charges are Bader's, from critic2, and count the hole's own. They're only a rough guide to a shift, since a hole makes its atom's basin swell, and the border between two atoms of one element moves easily. So a species' gain of Bader electrons overstates what the hole draws from the slab, most of all where its atom is bonded to the surface. A bond here is a distance within about 0.4 Å of the sum of two covalent radii.", "scale": "The calculation gives only differences, so each functional is made to match one measured line of each element, which no shift depends on: O 1s at 539.9 eV in H2O gas (as given by Ozaki et al., 2016); C 1s at 290.84 eV in CH4 gas (as given by Wang and Chong, 2025); Si 2p3/2 at 107.1 eV in SiH4 gas (our estimate from the 107.3 eV that Ozaki et al., 2016 give for Si 2p, which we take for the doublet's centre).", "known_errors": "Our lab check was on bare and ended faces of Si, Ge, diamond and SiC, small organic molecules on Si and Ge, and bare III–V faces. r²SCAN missed 31 measured shifts between two lines of one element in one sample by 0.12 eV on average, or 25% of their mean size (HSE06 by 0.12 eV and PBEsol by 0.14 eV), and by 0.6 at most, and had the right sign in 24 of the 25 of 0.2 eV or more. It missed 6 distances between lines of unlike elements by 0.17 eV on average, or 0.06% (HSE06 by 0.16 eV and PBEsol by 0.24 eV), and by 0.3 at most. In a change of those from one species or surface to another it missed by 0.23 eV, or 25% of the changes' mean size. That met our own marks. On the molecules by which we chose the PAW files, r²SCAN's shifts differed on average from those of all-electron PySCF, whose whole core relaxes, by 0.03 eV for O (2%; 8 molecules; 0.05 eV in the final-state part alone), 0.05 eV for C (1%; 10 molecules; 0.03 eV in the final-state part alone) and 0.18 eV for Si (7%; 6 molecules; 0.11 eV in the final-state part alone). In tests on a few insulators and semiconductors, a line moved by 0.03 eV on average and 0.16 at most with the holes twice as far apart, at the same coverage (21 holes, in PBEsol); by 0.03 eV on average and 0.10 at most with a thicker slab (9 holes, in PBEsol); by 0.01 eV on average and 0.08 at most with a finer k-mesh (15 holes, in PBEsol); by 0.03 eV on average and 0.13 at most with a cutoff of 600 eV and exact projectors (9 holes, in r²SCAN). No shift of a surface species from a free molecule was checked against measurements, and such a one also has the error of the face's vacuum level. The lines are for this coverage, and include the field of the species in the other cells. In three PBEsol tests outside metals, a quarter of the coverage moved a line by 0.14 to 0.37 eV, or 14 to 27% of the species' change to the vacuum level. A line also depends on its structure: bonds 0.02 Å shorter moved one molecule's Hf 4f by 0.22 eV.", "substrate": {"about": "Its own lines are of a hole on one atom near the clean slab's middle, which is only 4 Å under its outermost atoms, moved by their initial-state shifts to the mean of that element's atoms there.", "binding_energy_eV": {"Si 2p3/2": {"r²SCAN": 103.99, "HSE06": 104.06, "PBEsol": 104.13}}, "electronic_permittivity_in_the_slab's_middle_in_r²SCAN": 10.6, "change_of_the_vacuum_level_from_the_clean_face's_in_r²SCAN_eV": -0.38}, "lines": [{"line": "O 1s", "atom": "O1", "which_is": "O in C2H5O2, bonded to C, and to Si of the surface", "atoms_like_it_with_itself": 1, "bond_lengths_ang": {"C": [1.42], "surface Si": [1.67]}, "height_over_the_clean_face's_outermost_heavy_atom_ang": 1.7, "binding_energy_eV": {"r²SCAN": 536.41, "HSE06": 536.36, "PBEsol": 536.46}, "shifts": [{"from": "free AcOH's O bonded to C", "eV": {"HSE06": -1.84, "PBEsol": -1.8}, "initial-state_part_in_r²SCAN_eV": 0.72, "final-state_part_in_r²SCAN_eV": -2.5}], "in_r²SCAN": {"bader_charge_without_and_with_the_hole_e": [-1.4, -0.82], "species'_gain_of_bader_electrons_with_the_hole": 0.21, "correction_for_the_hole's_images_already_included_eV": 2.7}}, {"line": "C 1s", "atom": "C2", "which_is": "C in C2H5O2, bonded to H, 2 O and C", "atoms_like_it_with_itself": 1, "bond_lengths_ang": {"H": [1.1], "O": [1.41, 1.42], "C": [1.51]}, "height_over_the_clean_face's_outermost_heavy_atom_ang": 2.6, "binding_energy_eV": {"r²SCAN": 292.65, "HSE06": 292.71, "PBEsol": 292.57}, "shifts": [{"from": "free AcOH's C bonded to 2 O and C", "eV": {"r²SCAN": -2.61, "HSE06": -2.77, "PBEsol": -2.59}, "initial-state_part_in_r²SCAN_eV": -0.37, "final-state_part_in_r²SCAN_eV": -2.24}], "in_r²SCAN": {"bader_charge_without_and_with_the_hole_e": [1.04, -0.06], "species'_gain_of_bader_electrons_with_the_hole": 0.17, "correction_for_the_hole's_images_already_included_eV": 2.93}}, {"line": "O 1s", "atom": "O3", "which_is": "O in C2H5O2, bonded to H and C", "atoms_like_it_with_itself": 1, "bond_lengths_ang": {"H": [0.97], "C": [1.41]}, "height_over_the_clean_face's_outermost_heavy_atom_ang": 2.4, "binding_energy_eV": {"r²SCAN": 537.73, "HSE06": 537.7, "PBEsol": 537.71}, "shifts": [{"from": "free AcOH's O bonded to H and C", "eV": {"r²SCAN": -2.41, "HSE06": -2.45, "PBEsol": -2.43}, "initial-state_part_in_r²SCAN_eV": -0.57, "final-state_part_in_r²SCAN_eV": -1.84}], "in_r²SCAN": {"bader_charge_without_and_with_the_hole_e": [-1.19, null], "species'_gain_of_bader_electrons_with_the_hole": 0.13, "correction_for_the_hole's_images_already_included_eV": 2.9}}, {"line": "C 1s", "atom": "C4", "which_is": "C in C2H5O2, bonded to 3 H and C", "atoms_like_it_with_itself": 1, "bond_lengths_ang": {"H": [1.09, 1.09, 1.09], "C": [1.51]}, "height_over_the_clean_face's_outermost_heavy_atom_ang": 4.0, "binding_energy_eV": {"r²SCAN": 290.05, "HSE06": 290.04, "PBEsol": 290.03}, "shifts": [{"from": "free AcOH's C bonded to 3 H and C", "eV": {"r²SCAN": -1.53, "HSE06": -1.56, "PBEsol": -1.53}, "initial-state_part_in_r²SCAN_eV": -0.14, "final-state_part_in_r²SCAN_eV": -1.39}], "in_r²SCAN": {"bader_charge_without_and_with_the_hole_e": [0.02, -1.1], "species'_gain_of_bader_electrons_with_the_hole": 0.11, "correction_for_the_hole's_images_already_included_eV": 3.26}}, {"line": "Si 2p3/2", "atom": "Si5", "which_is": "surface Si bonded to 3 Si, and to O of the species", "atoms_like_it_with_itself": 1, "bond_lengths_ang": {"Si": [2.34, 2.35, 2.36], "species O": [1.67]}, "height_over_the_clean_face's_outermost_heavy_atom_ang": 0.0, "binding_energy_eV": {"r²SCAN": 104.77, "HSE06": 104.85, "PBEsol": 104.82}, "shifts": [{"from": "the substrate's own line", "eV": {"r²SCAN": 0.78, "HSE06": 0.79, "PBEsol": 0.69}, "initial-state_part_in_r²SCAN_eV": 0.44, "final-state_part_in_r²SCAN_eV": 0.34}], "in_r²SCAN": {"bader_charge_without_and_with_the_hole_e": [0.88, -0.33], "correction_for_the_hole's_images_already_included_eV": 2.41}}], "agreement_of_the_functionals": {"shifts_whose_sign_they_agree_on": 5, "shifts_whose_sign_they_disagree_on": 0, "their_mean_span": "0.08 eV, or 4% of the shifts' mean size"}, "clean_face's_top_atoms'_binding_energies_in_r²SCAN_eV": ["Si bonded to H and 3 Si, 0.0 Å deep: 104.18", "Si bonded to 4 Si, 0.8 Å deep: 104.00"], "structure": {"about": "In Å, with z along the outward normal. The atoms with lines are numbered, and the rest of the species and the slab's nearest atoms follow.", "cell_ang": [[11.531, 0.0, 0.0], [-5.766, 9.986, 0.0], [0.0, 0.0, 24.0]], "atoms": ["O1 0.00 0.00 0.00", "C2 0.57 -0.90 0.93", "O3 1.97 -0.95 0.78", "C4 0.15 -0.47 2.31", "Si5 0.23 -0.10 -1.65", "H 0.24 -1.92 0.71", "H 0.57 -1.14 3.06", "H -0.94 -0.47 2.39", "H 0.50 0.55 2.50", "H 2.33 -0.10 1.05", "H 4.24 -0.05 -0.18", "Si -1.66 1.01 -2.46", "Si 0.27 -2.33 -2.41", "Si 2.19 0.99 -2.40", "H -1.67 -3.45 -0.17", "H 2.19 -3.51 -0.16", "Si 4.14 -0.10 -1.67", "Si -1.65 -3.44 -1.67", "Si 2.19 -3.45 -1.65", "H 2.20 3.23 -0.16", "H -3.57 -0.08 -0.18"]}, "run_times": ["the ground state of a slab in VASP, in PBEsol and then r²SCAN, with its answer to a field (80 atoms): 378 s on 16 vCPUs (AMD EPYC).", "the ground state of a slab in VASP, in PBEsol and then r²SCAN and then HSE06 (80 atoms): 441 s on 16 vCPUs (AMD EPYC).", "a core hole of a slab in VASP, in PBEsol and then r²SCAN, 5 runs (80 atoms): 205 to 333 s each on 16 vCPUs (AMD EPYC).", "a core hole of a slab in VASP, in PBEsol and then r²SCAN and then HSE06, 5 runs (80 atoms): 262 to 424 s each on 16 vCPUs (AMD EPYC, Intel Xeon)."]}